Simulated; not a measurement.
{"formula": "Mn4SbAs3", "space_group": "P-6m2", "property": "relaxed structure and formation energy", "method": {"name": "r²SCAN", "program": "dft", "known_error": "On magnetic metals in our tests, it missed measured formation enthalpies by 0.08 eV per atom and volumes by 2% on average. Its competing phases and elements may have used any of our builds. Put on one zero, their energies agreed within 0.13 meV per atom in nine of ten, but about one magnetic run in fifty ended in another state."}, "notes": ["A learned potential took the relaxation's first steps, and DFT finished it. No distortion of lower symmetry was looked for, except any that an order of spins or orbitals brings, so the crystal may be unstable against one.", "The values with spin–orbit coupling rest on a further run, with no atom moved and the spins started along c. All the others leave it out.", "The hull is built from a list of measured and predicted phases of these elements, in the same method. Most of those were relaxed by a learned potential and then loosely by DFT, which in a few left the potential's cell as it was.", "In our tests the cohesive energies of 22 transition metals missed by 0.4 eV per atom on average, and a compound carries its elements' errors in proportion.", "The states at the Fermi level are averaged over about 0.1 eV.", "A label such as Mn1 counts that element's sites, in the structure's order.", "Our list of phases has no other structure of this formula, so none was compared.", "r²SCAN can give a metal moments that are too large, or that the real one lacks, and can choose the wrong order.", "r²SCAN's large moments on Mn made several metals' volumes over 5% too large in our tests."], "structure": {"cell": {"a": 3.826, "c": 11.655}, "sites": [["Mn", "2g", 0, 0, 0.139], ["Mn", "2g", 0, 0, 0.3798], ["Sb", "1c", "1/3", "2/3", 0], ["As", "1d", "1/3", "2/3", 0.5], ["As", "2i", "2/3", "1/3", 0.2576]], "relaxed_in": "r²SCAN", "before_relaxation": {"source": "a calculated one, made by putting other elements into a structure from the Materials Project or the Crystallography Open Database and relaxing it with the learned potential PET-OMat", "space_group": "P-6m2", "cell": {"a": 3.83, "c": 10.883}, "sites": [["Mn", "2g", 0, 0, 0.1404], ["Mn", "2g", 0, 0, 0.3801], ["Sb", "1c", "1/3", "2/3", 0], ["As", "1d", "1/3", "2/3", 0.5], ["As", "2i", "2/3", "1/3", 0.2576]]}}, "values": {"formation_energy_eV_per_atom": -0.366, "energy_above_hull_meV_per_atom": 27, "cohesive_energy_eV_per_atom": 3.37, "band_gap_eV": 0.0, "states_at_fermi_level_per_eV_per_atom": 0.42, "unenhanced_sommerfeld_coefficient_mJ_per_K2_per_mol_of_atoms": 0.98, "density_g_per_cm3": 6.36, "volume_Å3_per_atom": 18.47, "magnetic_order": "ferromagnetic", "kind_of_order_is_decided_in_this_method": true, "net_moment_μB_per_formula_unit": 14.83, "formation_energy_with_spin_orbit_eV_per_atom": -0.366, "band_gap_with_spin_orbit_eV": 0.0, "states_at_fermi_level_with_spin_orbit_per_eV_per_atom": 0.46, "dimensions_of_bonding": 3, "is_polar": false, "nearest_neighbours_Å": {"Mn–As": 2.61, "Mn–Sb": 2.74}, "neighbours": {"Mn1": "3 As at 2.61 Å, 3 Sb at 2.74 Å and 1 Mn at 2.81 Å", "Mn2": "6 As (3 at 2.62 and 3 at 2.63 Å) and 2 Mn at 2.80 and 2.81 Å [MnAs₆ octahedron, angles 86 to 94°]", "Sb": "6 Mn at 2.74 Å [trigonal prism]", "As1": "6 Mn at 2.62 Å", "As2": "6 Mn (3 at 2.61 and 3 at 2.63 Å)"}, "shortest_distances_of_other_pairs_Å": {"Sb–Sb": 3.83}, "lowest_mixture_of_other_formulas": [{"formula": "MnAs", "space_group": "P6_3/mmc", "share_of_atoms": 0.75, "formation_energy_eV_per_atom": -0.446, "structure_is_from": "the Materials Project"}, {"formula": "MnSb", "space_group": "P6_3/mmc", "share_of_atoms": 0.25, "formation_energy_eV_per_atom": -0.235, "structure_is_from": "the Materials Project"}], "energy_above_that_mixture_meV_per_atom": 27}, "notes_on_the_results": {"notes": ["Through its 3 As, Mn1 shares a face with 1 Mn, and corners with 12 Mn (Mn–As–Mn 94 to 130°). Through its 6 As, Mn2 shares faces with 2 Mn, edges with 6 Mn, and corners with 12 Mn (Mn–As–Mn 130°). That count leaves out Sb.", "The formation energy is relative to antiferromagnetic δ-Mn (lower in r²SCAN than its usual form), rhombohedral Sb and black As (not its usual form)."]}, "run_times": {"relaxation_and_ground_state": ["r²SCAN single point, 14 runs (spin-polarised): from 14 s (8 atoms, 108 k-points) to 36 s (8 atoms, 845 k-points) on 4 vCPUs (AMD EPYC), summing to 4.7 min.", "r²SCAN single point, 9 runs (16 atoms, spin-polarised): from 12 s (150 k-points, light settings) to 22 s (507 k-points) on 16 vCPUs (AMD EPYC), summing to 2.3 min.", "r²SCAN relaxation, 5 runs (spin-polarised): from 10 s (8 atoms, 400 k-points, 2 steps) to 35 s (16 atoms, 120 k-points, 5 steps) on 16 vCPUs (AMD EPYC), summing to 1.8 min.", "r²SCAN single point with band energies (8 atoms, 845 k-points, bands at 152 k-points, spin-polarised): 26 s on 16 vCPUs (AMD EPYC).", "r²SCAN single point with density of states (8 atoms, 192 k-points, 1,536-point k-mesh for the density of states, spin-polarised): 16 s on 16 vCPUs (AMD EPYC).", "r²SCAN+SOC single point with density of states (8 atoms, 192 k-points, 1,536-point k-mesh for the density of states): 33 s on 16 vCPUs (AMD EPYC).", "Together these used 1.7 vCPU-hours."]}}